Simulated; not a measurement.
{"formula": "Mo2N", "space_group": "R-3m", "property": "orbital make-up of the electronic states", "method": {"name": "r²SCAN, with Löwdin's projections of the states", "program": "our DFT code", "known_error": "In our tests on 61 crystals, our DFT code and VASP agreed within 0.05 eV on a centre and 1 point on a share nine times in ten, but another choice of orbitals often changes a share by 10 to 60% of itself, and typically moves a centre by 0.1 eV, or by 0.3 for an early metal's d and 0.7 for a metal's p."}, "notes": ["Our DFT code projects the states on free atoms' orbitals, made orthogonal by Löwdin's method, and our own script averages over energy, so counts and shares are approximate.", "A shell's centre is the mean energy of the middle 80% of its filled states, over all its element's atoms, and its marks are the means around their 10% and 90% points. Its count includes its share of the bonds, so a formally empty shell has one too.", "What a shell has below the lowest energy that is counted, as in the 2s bands of N, O and F, is left out, so its count can be short.", "Energies are from the Fermi level, and states are counted down to −12 eV. A shell may have gaps between its marks, so its centre is a mean and needn't be a level. Weight in a distant band can pull a mark far out, and the centre too.", "Densities of states are of both spins, and are converged to about 5%, except beside narrow peaks and in dips. Those at the Fermi level are averaged over about 0.1 eV, so beside a steep edge they take in its tail.", "The rest of the states lies in shells that aren't named, such as most elements' outer s, or in no orbital, as between the atoms. Most metals' empty p shells aren't projected on, so their neighbours' counts and shares take in part of that weight."], "caution": "The crystal's structure or ground state is in some doubt; see the notes after the results.", "values": {"filled_shells": {"Mo 4d": {"electrons_per_atom": 4.8, "centre_eV": -3.05, "lower_mark_eV": -6.9, "upper_mark_eV": -0.6}, "N 2p": {"electrons_per_atom": 4.0, "centre_eV": -6.36, "lower_mark_eV": -7.8, "upper_mark_eV": -2.7}}, "states_at_the_fermi_level_per_eV_per_atom": 0.53, "mean_states_per_eV_per_atom_in_ranges_from_the_fermi_level": {"−1.5 to 0 eV": 0.63, "−0.3 to 0 eV": 0.54, "0 to 0.3 eV": 0.55, "0 to 1.5 eV": 0.54}, "shares_at_the_fermi_level_percent": {"Mo 4d": 91, "N 2p": 6, "the rest": 3}, "states_at_the_fermi_level_per_eV_per_atom_of_its_element": {"Mo 4d": 0.73, "N 2p": 0.094}}, "structure": {"cell": {"a": 2.88, "c": 14.975}, "sites": [["Mo", "6c", 0, 0, 0.2428], ["N", "3a", 0, 0, 0]], "relaxed_in": "r²SCAN", "starting_structure": "a calculated one from the Materials Project"}, "ground_state": {"method": "r²SCAN", "program": "our DFT code", "energy_above_hull_meV_per_atom": 60, "magnetic_order": "none"}, "notes_on_the_results": {"notes": ["Within 1.5 eV of the Fermi level the density of states, per eV and atom and averaged over about 0.1 eV, is highest (0.79) at −1.20 eV. Within 1.5 eV of the Fermi level it is lowest (0.41) at +1.00 eV.", "The remaining notes are on the crystal's structure and ground state.", "Another structure of this formula, one built by analogy with a form of Tc₂N, in space group P6_3/mmc, lies 41 meV per atom below the crystal.", "Another structure of this formula, a measured one (COD 1541975) in space group I4_1/amd, lies 15 meV per atom below the crystal."]}, "run_times": {"this_property": ["Our DFT code, r²SCAN single point with density of states (3 atoms, 14×14×14 k-mesh, 27×27×27 k-mesh for the density of states): 27 s on 4 vCPUs (AMD EPYC)."]}}